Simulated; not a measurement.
{"formula": "CaPd2Al", "space_group": "R-3m", "property": "orbital make-up of the electronic states", "method": {"name": "r²SCAN, with Löwdin's projections of the states", "program": "our DFT code", "known_error": "In our tests on 61 crystals, our DFT code and VASP agreed within 0.05 eV on a centre and 1 point on a share nine times in ten, but another choice of orbitals often changes a share by 10 to 60% of itself, and typically moves a centre by 0.1 eV, or by 0.3 for an early metal's d and 0.7 for a metal's p."}, "notes": ["Our DFT code projects the states on free atoms' orbitals, made orthogonal by Löwdin's method, and our own script averages over energy, so counts and shares are approximate.", "A shell's centre is the mean energy of the middle 80% of its filled states, over all its element's atoms, and its marks are the means around their 10% and 90% points. Its count includes its share of the bonds, so a formally empty shell has one too.", "Energies are from the Fermi level, and states are counted down to −12 eV, or −17 for Al 3p. A shell may have gaps between its marks, so its centre is a mean and needn't be a level. Weight in a distant band can pull a mark far out, and the centre too.", "Densities of states are of both spins, and are converged to about 5%, except beside narrow peaks and in dips. Those at the Fermi level are averaged over about 0.1 eV, so beside a steep edge they take in its tail.", "The rest of the states lies in shells that aren't named, such as most elements' outer s, or in no orbital, as between the atoms. Most metals' empty p shells aren't projected on, so their neighbours' counts and shares take in part of that weight.", "The empty d shell of Ca is projected on for the shares, and not for the counts.", "The d shell of Ca is wide enough to take in part of the neighbours' states, so its weight at the Fermi level can be too high."], "values": {"filled_shells": {"Pd 4d": {"electrons_per_atom": 9.5, "centre_eV": -3.26, "lower_mark_eV": -4.7, "upper_mark_eV": -2.0}, "Al 3p": {"electrons_per_atom": 2.3, "centre_eV": -2.92, "lower_mark_eV": -5.0, "upper_mark_eV": -0.4}}, "states_at_the_fermi_level_per_eV_per_atom": 0.42, "mean_states_per_eV_per_atom_in_ranges_from_the_fermi_level": {"−1.5 to 0 eV": 0.34, "−0.3 to 0 eV": 0.41, "0 to 0.3 eV": 0.43, "0 to 1.5 eV": 0.45}, "shares_at_the_fermi_level_percent": {"Al 3p": 33, "Pd 4d": 20, "Ca 3d": 19, "the rest": 28}, "states_at_the_fermi_level_per_eV_per_atom_of_its_element": {"Ca 3d": 0.31, "Pd 4d": 0.17, "Al 3p": 0.55}}, "structure": {"cell": {"a": 4.344, "c": 14.629}, "sites": [["Ca", "3a", 0, 0, 0], ["Pd", "6c", 0, 0, 0.2051], ["Al", "3b", 0, 0, 0.5]], "relaxed_in": "r²SCAN", "starting_structure": "a calculated one from the Alexandria database"}, "ground_state": {"method": "r²SCAN", "program": "our DFT code", "energy_above_hull_meV_per_atom": 76, "magnetic_order": "none"}, "notes_on_the_results": {"notes": ["Within 1.5 eV of the Fermi level the density of states, per eV and atom and averaged over about 0.1 eV, is highest (0.49) at +0.45 eV. Within 1.5 eV of the Fermi level it is lowest (0.24) at −0.80 eV."]}, "run_times": {"this_property": ["Our DFT code, r²SCAN single point with density of states, 2 runs (4 atoms, 10×10×10 k-mesh, 18×18×18 k-mesh for the density of states): 57 s each on 4 vCPUs (Intel Xeon).", "Of these, the runs added for the analysis of the shells (methods run: r²SCAN) used 3.8 vCPU-minutes.", "Of these, the runs added for the analysis of the Fermi level (methods run: r²SCAN) used 3.8 vCPU-minutes.", "A calculation may also rest on runs that weren't added for it."]}}